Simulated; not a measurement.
{"molecule": "SnFBr2", "what": "The cross section and rate for the ionisation of dibromofluorotin by electrons, with its polarisability, in the gas", "formula": "Br2FSn", "about": "Each species is calculated as one molecule in vacuum, in its lowest form found. Molecules are chosen to fill series, and some have never been made.", "series": ["The ions of MFBr2, in the gas", "The ions of SnBr2X, in the gas", "The ions of SnFX2, in the gas", "The ions of SnFₙBr2, in the gas", "The ions of SnF₃₋ₙBrₙ, in the gas", "The ions of SnFBrₙ, in the gas"], "method": {"structure": "The lowest form found of the neutral, a doublet, from starts that the learned potential OrbMol-v2 proposed. It was relaxed in ωB97X-D3(BJ), in PySCF.", "cross_section": "The binary-encounter-Bethe (BEB) model of Kim and Rudd (Phys. Rev. A 50, 3954), a formula with no fitted constant, on the binding and kinetic energies of Hartree–Fock orbitals from PySCF 2.15.1. Those are in def2-TZVP. The level with the largest share (90%) of the orbital that ωB97X-D3(BJ)'s ion lacks is moved to ωB97M-V's vertical ionisation energy, as is any that lies above that, and the others keep Hartree–Fock's energies, which are often too deep. The rates depend strongly on those levels, so they're rougher than the peak. It's the total over all the ions that a collision gives, but leaves out excitation followed by autoionisation. Orbitals of like energies are listed together. Atoms beyond Ne have that basis uncontracted, and SBKJC core potentials, after Huo and Kim (Chem. Phys. Lett. 319, 576). Ionisation from those cores is left out.", "on_G₀W₀'s_levels": "The same sum, on ωB97X-D3(BJ)'s orbitals in that basis, with their binding energies from PySCF's G₀W₀ (density-fitted, by analytic continuation), and with no level moved. Each estimates a band of the photoelectron spectrum, without spin–orbit coupling, though beyond about 20 eV a real band often breaks up into satellites. Levels that DFT puts deeper than 40 eV only keep DFT's energies, and are marked so. A level's make-up is Löwdin's, in the free atoms' orbitals. Each spin has levels of its own, which only roughly stand for the ion's multiplets.", "dipole_and_polarisability": "ωB97M-V without its VV10 term, in PySCF, with all electrons in x2c-TZVPPall and diffuse functions. The polarisability is the electronic part alone, from the dipole in small static fields."}, "checks_against_measurements": ["On 13 measured peak cross sections of main-group molecules (etchants, CO2 and halides of Si, Ga, Ge and Sn), BEB on Hartree–Fock's levels is off by a mean of 1.54 Å² (20.6%), and it misses the limits that were set beforehand (20% in values, 50% in their differences, and 85% of those with the right sign). Its mean signed error is -9.8%, and its largest is 3.71 Å². Its differences between related molecules are 38% off, and 10 of the 11 that are clearly not zero have the right sign. On those 13, BEB on G₀W₀'s levels is off by 22.7%, and misses the limits too. On 7 more (alcohols, oxides of nitrogen and C2H2), which are too few to judge, the two are off by 12.5% and 20.6%, or 16.1% and 19.5% with a rough value for SiMe4.", "The rates, and the cross sections away from the peak, aren't checked.", "On 240 measured photoelectron bands up to 20 eV, of 50 small closed-shell molecules with no metal (matched in order), G₀W₀ is off by a mean of 0.24 eV (1.6%) and at most 1.0 eV, which passes the limit of 3% that was set beforehand. On 58 measured first bands of closed shells, many with heavy atoms, G₀W₀ is off by a mean of 0.15 eV (1.3%) and at most 0.5 eV, which passes the limit of 3% that was set beforehand. Radicals' aren't checked.", "On 16 measured polarisabilities (of hydrides, halides, three metallocenes and OsO4), ωB97M-V is off by a mean of 0.31 Å³ (3.6%), which passes the limit of 6% that was set beforehand, as do its trends. It had no case like this one, so this counts as unchecked."], "vertical_ionisation_energy_eV": {"ωB97M-V": 9.59, "PBE0-D3(BJ)": 9.52, "r²SCAN-D4": 9.51, "B2GP-PLYP-D3(BJ)": 9.51, "CCSD(T)": 9.49}, "Hartree–Fock_orbitals_[binding_eV,kinetic_eV,electrons]": [[10.4, 19.1, 1, "moved to the ionisation energy"], [11.8, 18.2, 3], [12.2, 18.0, 4], [12.7, 16.8, 1], [12.8, 19.3, 1], [13.7, 20.0, 1], [15.0, 32.0, 1], [16.0, 39.5, 1], [16.8, 79.0, 3], [17.0, 78.7, 1], [18.5, 53.2, 1], [19.4, 48.0, 1], [28.3, 13.0, 3], [28.9, 12.7, 1], [41.5, 104.1, 2], [714.5, 1013.5, 2]], "BEB_cross_section_Å²": {"10 eV": 0.0392, "12 eV": 0.268, "15 eV": 1.93, "20 eV": 4.82, "30 eV": 8.5, "50 eV": 11.2, "70 eV": 11.6, "100 eV": 11.0, "200 eV": 8.54, "500 eV": 4.93, "1000 eV": 2.97}, "its_peak": {"eV": 68, "Å²": 11.6}, "BEB_rate_coefficient_for_Maxwellian_electrons_m³_per_s": {"kT = 2 eV": {"value": 2.8e-16, "with_the_methods'_highest_and_lowest_ionisation_energies": [2.8e-16, 2.8e-16]}, "kT = 3 eV": {"value": 2.5e-15, "with_the_methods'_highest_and_lowest_ionisation_energies": [2.5e-15, 2.5e-15]}, "kT = 5 eV": {"value": 1.7e-14, "with_the_methods'_highest_and_lowest_ionisation_energies": [1.7e-14, 1.7e-14]}, "kT = 10 eV": {"value": 8.6e-14, "with_the_methods'_highest_and_lowest_ionisation_energies": [8.6e-14, 8.6e-14]}}, "on_G₀W₀'s_levels": {"G₀W₀_levels_[binding_eV,kinetic_eV,electrons,make-up]": [[9.8, 22.0, 1, "44% Br 4p, 25% Sn 5s"], [11.2, 18.5, 3, "99% Br 4p"], [11.5, 19.7, 3, "95% Br 4p"], [11.7, 18.3, 1, "89% Br 4p"], [12.0, 19.1, 1, "83% Br 4p"], [12.4, 27.2, 1, "73% Br 4p"], [12.9, 31.6, 1, "71% Br 4p, 20% F 2p"], [14.1, 56.0, 1, "59% F 2p, 26% Br 4p"], [14.5, 70.9, 3, "82% F 2p"], [14.6, 66.9, 1, "76% F 2p"], [14.7, 57.5, 1, "61% F 2p, 25% Br 4p"], [16.8, 37.5, 1, "37% F 2p, 32% Sn 5s"], [17.3, 32.8, 1, "39% Sn 5s, 30% F 2p"], [24.4, 13.3, 3, "88% Br 4s"], [24.7, 12.9, 1, "86% Br 4s"], [35.3, 104.7, 2, "91% F 2s"], [673.0, 1012.9, 2, "100% F 1s", "DFT's"]], "BEB_cross_section_Å²": {"10 eV": 0.0209, "12 eV": 0.458, "15 eV": 2.43, "20 eV": 5.65, "30 eV": 9.65, "50 eV": 12.5, "70 eV": 12.9, "100 eV": 12.2, "200 eV": 9.43, "500 eV": 5.42, "1000 eV": 3.26}, "its_peak": {"eV": 66, "Å²": 12.9}, "BEB_rate_coefficient_for_Maxwellian_electrons_m³_per_s": {"kT = 2 eV": 3.5e-16, "kT = 3 eV": 3e-15, "kT = 5 eV": 2e-14, "kT = 10 eV": 9.8e-14}, "agreement": "Its first level, at 9.75 eV, is 1% above ωB97M-V's vertical ionisation energy without its spin–orbit shift. Its peak is 11% above that on Hartree–Fock's levels, and its rate at kT = 3 eV is 22% above theirs."}, "in_ωB97M-V": {"dipole_moment_D": 2.29, "mean_polarisability_Å³": 12.9}, "atoms_in_ωB97X-D3(BJ)_Å": "Sn 0.000 0.000 0.000; F -1.190 1.056 1.073; Br 0.024 1.097 -2.198; Br 2.188 0.190 1.101", "run_times": ["ωB97X-D3(BJ) relaxations of a neutral species, with its vibrations, and its single points in four functionals and with spin–orbit coupling, and its ions at that structure, its Hartree–Fock orbitals and its dipole in small fields, in PySCF (4 atoms): 597 s on 4 vCPUs (AMD EPYC).", "ωB97X-D3(BJ) single points of a neutral and its cation, with the neutral's Hartree–Fock orbitals and G0W0 levels, in PySCF (4 atoms): 77 s on 4 vCPUs (Intel Xeon)."]}